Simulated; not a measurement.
{"formula": "Ba2PbIrO6", "space_group": "C2/m", "property": "magnetic ordering temperature, exchange couplings and magnons", "method": {"name": "r²SCAN linear response, with a classical Monte Carlo", "program": "The DFT code and UppASD 6.0.2", "known_error": "On insulators it came within a fifth of the measured ordering temperature for 10 of 16 in our first test, but within a quarter for only 3 of 11 in a second, where it gave 0.5 to 5 times the measured one."}, "notes": ["The spins are turned slightly, with all the electrons free to relax, and the energy is mapped on E = −Σ J e·e over pairs of unit vectors, so a positive J favours parallel spins.", "The magnons are from linear spin-wave theory without anisotropy.", "The response is on a k-mesh of 96 points, with 212 empty bands and a smearing of 0.05 eV.", "Moments on 4d and 5d elements, here Ir, often shrink when they're turned far, which this model leaves out. Of the insulators on which we first tested this response against measurement, only one had such spins.", "The Curie–Weiss temperature is much rougher than an ordering temperature, and can have the wrong sign where couplings compete.", "A coupling's neighbours are the number of such pairs that an atom of its first site has, on average.", "With the same couplings, quantum spins S would have mean-field and Curie–Weiss temperatures (S + 1)/S times as large as these classical ones.", "An element's sites are numbered as they come in the structure.", "The values leave out spin–orbit coupling.", "The remaining notes are on the crystal's structure and ground state.", "The ground state's two gaps alone don't show whether spin–orbit coupling has inverted the bands.", "With spin–orbit coupling a gap in r²SCAN is usually too narrow, unless the bands are inverted, so it needn't be nearer the real one than the gap without.", "The magnetic orders were compared without spin–orbit coupling, which is strong on Ir, and can change which is lowest.", "r²SCAN can choose the wrong magnetic order, or give one to a crystal that really has none."], "caution": "Some of these results are doubtful; see the notes after them.", "structure": {"cell": {"a": 10.423, "b": 6.004, "c": 6.185, "beta": 124.68}, "sites": [["Ba", "4i", 0.2459, 0, 0.7393], ["Pb", "2a", 0, 0, 0], ["Ir", "2d", 0, 0.5, 0.5], ["O", "4i", 0.2816, 0, 0.2068], ["O", "8j", 0.0432, 0.2726, 0.327]], "relaxed_in": "r²SCAN", "starting_structure": "a calculated one, made by putting other elements into a structure from the Materials Project or the Crystallography Open Database and relaxing it with the learned potential PET-OMat"}, "values": {"neel_temperature_K": 61, "mean_field_temperature_K": 90, "curie_weiss_temperature_K": -164, "model_keeps_the_order": true, "magnon_bandwidth_meV": 23, "fastest_magnon_speed_km_per_s": 15, "slowest_magnon_speed_km_per_s": 6.5, "mean_spins_with_what_they_induce_μB": {"Ir": 2.85}, "chief_couplings": [{"pair": "Ir–Ir", "distance_Å": 6.01, "neighbours": 4, "spins": "opposed", "J_meV": -4.14}, {"pair": "Ir–Ir", "distance_Å": 6.01, "neighbours": 2, "spins": "parallel", "J_meV": -2.47}, {"pair": "Ir–Ir", "distance_Å": 6.14, "neighbours": 4, "spins": "opposed", "J_meV": -4.03}, {"pair": "Ir–Ir", "distance_Å": 6.18, "neighbours": 2, "spins": "parallel", "J_meV": -2.14}, {"pair": "Ir–Ir", "distance_Å": 8.62, "neighbours": 4, "spins": "parallel", "J_meV": -0.13}]}, "ground_state": {"method": "r²SCAN", "program": "dft", "energy_above_hull_meV_per_atom": 32, "magnetic_order": "antiferromagnetic"}, "notes_on_the_results": {"notes": ["In this calculation it is an insulator, with a gap of 0.41 eV. That is judged on a k-mesh, between whose points so narrow a gap may close. The moments on O1 (0.16 μB) and O2 (0.16 μB) count as induced, and not as spins.", "All of one atom's couplings add up to: Ir +23.3 meV. In such a sum each counts as positive where it favours this order. The model fades them out between 7 and 14 Å, and each sum is of the faded ones, though the chief couplings are given whole. In the model, parallel spins lie 33 meV per spin above this order, with the structure held.", "In the model this order is stable against every small turn, so no spiral, canting or other order lies lower.", "In our tests this response put near neighbours' couplings up to about 4 meV too far in favour of the order that it started from. With couplings as weak as these, that can decide whether the order is stable, and raise its temperature and its magnons' energies and speeds.", "The remaining notes are on the crystal's structure and ground state.", "Without a U, the gap in r²SCAN of a compound with moments on an open d shell can be several times too narrow."]}, "run_times": {"this_property": ["r²SCAN single point (20 atoms, 60 k-points, spin-polarised, light settings): 7 s on 16 vCPUs (Intel Xeon).", "r²SCAN single point with exchange couplings (20 atoms, 96 k-points, spin-polarised): 8.6 min on 16 vCPUs (Intel Xeon).", "UppASD, classical Heisenberg Monte Carlo temperature scan with the model's ground state and spin waves (2 spins and 78 couplings per cell, supercells of some thousands of spins): 53 s on 16 vCPUs (AMD EPYC).", "Together these used 2.6 vCPU-hours."]}}